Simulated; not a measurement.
{"formula": "NiCoSe2", "space_group": "P-4m2", "property": "orbital make-up of the electronic states", "method": {"name": "r²SCAN+rVV10, with Löwdin's projections of the states", "program": "our DFT code", "known_error": "In our tests on 61 crystals, our DFT code and VASP agreed within 0.05 eV on a centre and 1 point on a share nine times in ten, but another choice of orbitals often changes a share by 10 to 60% of itself, and typically moves a centre by 0.1 eV, or by 0.3 for an early metal's d and 0.7 for a metal's p."}, "notes": ["Our DFT code projects the states on free atoms' orbitals, made orthogonal by Löwdin's method, and our own script averages over energy, so counts and shares are approximate.", "A shell's centre is the mean energy of the middle 80% of its filled states, over all its element's atoms, and its marks are the means around their 10% and 90% points. Its count includes its share of the bonds, so a formally empty shell has one too.", "Energies are from the Fermi level, and states are counted down to −12 eV, or −17 for Se 4p. A shell may have gaps between its marks, so its centre is a mean and needn't be a level. Weight in a distant band can pull a mark far out, and the centre too.", "Densities of states are of both spins, and are converged to about 5%, except beside narrow peaks and in dips. Those at the Fermi level are averaged over about 0.1 eV, so beside a steep edge they take in its tail.", "The rest of the states lies in shells that aren't named, such as most elements' outer s, or in no orbital, as between the atoms. Most metals' empty p shells aren't projected on, so their neighbours' counts and shares take in part of that weight.", "These states are calculated without spin–orbit coupling, which would split Se 4p.", "The remaining notes are on the crystal's structure and ground state.", "Without a U, r²SCAN+rVV10 can turn an insulating sulfide or selenide with moments into a metal, as r²SCAN did GaV₄S₈ in our tests, though most such metals had no gap in HSE06 either.", "r²SCAN+rVV10 can give a metal moments that are too large, or that the real one lacks, and can choose the wrong order."], "caution": "The crystal's structure or ground state is in some doubt; see the notes after the results.", "values": {"filled_shells": {"Ni 3d": {"electrons_per_atom": 8.8, "centre_eV": -2.27, "lower_mark_eV": -4.4, "upper_mark_eV": -0.8}, "Co 3d": {"electrons_per_atom": 7.7, "centre_eV": -2.99, "lower_mark_eV": -5.1, "upper_mark_eV": -1.0}, "Se 4p": {"electrons_per_atom": 4.5, "centre_eV": -4.35, "lower_mark_eV": -6.2, "upper_mark_eV": -1.2}}, "states_at_the_fermi_level_per_eV_per_atom": 0.57, "mean_states_per_eV_per_atom_in_ranges_from_the_fermi_level": {"−1.5 to 0 eV": 0.79, "−0.3 to 0 eV": 0.34, "0 to 0.3 eV": 1.02, "0 to 1.5 eV": 0.82}, "shares_at_the_fermi_level_percent": {"Co 3d": 44, "Se 4p": 27, "Ni 3d": 24, "the rest": 4}, "states_at_the_fermi_level_per_eV_per_atom_of_its_element": {"Ni 3d": 0.56, "Co 3d": 1.02, "Se 4p": 0.31}}, "structure": {"cell": {"a": 3.699, "c": 5.36}, "sites": [["Ni", "1a", 0, 0, 0], ["Co", "1b", 0.5, 0.5, 0], ["Se", "2g", 0, 0.5, 0.2656]], "relaxed_in": "r²SCAN+rVV10", "starting_structure": "a calculated one from the Alexandria database"}, "ground_state": {"method": "r²SCAN+rVV10", "program": "our DFT code", "energy_above_hull_meV_per_atom": 88, "magnetic_order": "ferrimagnetic"}, "notes_on_the_results": {"notes": ["Within 1.5 eV of the Fermi level the density of states, per eV and atom and averaged over about 0.1 eV, is highest (2.36) at the lower end of that range. Within 1.5 eV of the Fermi level it is lowest (0.14) at the upper end of that range.", "The remaining notes are on the crystal's structure and ground state.", "Another structure of this formula, one from the Materials Project in space group P-3m1, lies 18 meV per atom below the crystal."]}, "run_times": {"this_property": ["Our DFT code, r²SCAN+rVV10 single point with density of states (16 atoms, 180 k-points, 1,089-point k-mesh for the density of states, spin-polarised): 3.1 min on 16 vCPUs (AMD EPYC).", "Our DFT code, r²SCAN+rVV10 single point with density of states (16 atoms, 648 k-points, 1,089-point k-mesh for the density of states, spin-polarised): 7.7 min on 32 vCPUs (Intel Xeon).", "Together these used 4.9 vCPU-hours."]}}